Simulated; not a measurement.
{"formula": "YCuTe2", "space_group": "Pnma", "property": "orbital make-up of the electronic states", "method": {"name": "r²SCAN+rVV10, with Löwdin's projections of the states", "program": "our DFT code", "known_error": "In our tests on 61 crystals, our DFT code and VASP agreed within 0.05 eV on a centre and 1 point on a share nine times in ten, but another choice of orbitals often changes a share by 10 to 60% of itself, and typically moves a centre by 0.1 eV, or by 0.3 for an early metal's d and 0.7 for a metal's p."}, "notes": ["Our DFT code projects the states on free atoms' orbitals, made orthogonal by Löwdin's method, and our own script averages over energy, so counts and shares are approximate.", "A shell's centre is the mean energy of the middle 80% of its filled states, over all its element's atoms, and its marks are the means around their 10% and 90% points. Its count includes its share of the bonds, so a formally empty shell has one too.", "Energies are from the valence-band top, and states are counted down to −12 eV, or −17 for Y 4d, Te 5s and Te 5p. A shell may have gaps between its marks, so its centre is a mean and needn't be a level. Weight in a distant band can pull a mark far out, and the centre too.", "The shares of the highest filled and the lowest empty state are means over any states that are degenerate with them. Those within 0.3 eV can differ, since a flatter band nearby can outweigh that state.", "The rest of the states lies in shells that aren't named, such as most elements' outer s, or in no orbital, as between the atoms. Most metals' empty p shells aren't projected on, so their neighbours' counts and shares take in part of that weight.", "The d shell of Y is wide enough to take in part of the neighbours' states, so its weight in the filled states can be too high.", "These states are calculated without spin–orbit coupling, which would split Te 5p.", "The remaining notes are on the crystal's structure and ground state.", "r²SCAN+rVV10 puts Cu's and Ag's filled d levels too high, so such a compound's gap is typically 0.6 to 1.1 eV too narrow, and can close.", "With spin–orbit coupling a gap in r²SCAN+rVV10 is usually too narrow, so it needn't be nearer the real one than the gap without."], "caution": "The crystal's structure or ground state is in some doubt; see the notes after the results.", "values": {"filled_shells": {"Y 4d": {"electrons_per_atom": 2.0, "centre_eV": null, "lower_mark_eV": null, "upper_mark_eV": -1.1}, "Cu 3d": {"electrons_per_atom": 9.8, "centre_eV": -2.6, "lower_mark_eV": -3.7, "upper_mark_eV": -1.4}, "Te 5s": {"electrons_per_atom": 1.7, "centre_eV": -11.37, "lower_mark_eV": -12.1, "upper_mark_eV": -9.3}, "Te 5p": {"electrons_per_atom": 4.6, "centre_eV": -2.93, "lower_mark_eV": -4.9, "upper_mark_eV": -1.0}}, "shares_within_0.3_eV_of_the_valence_band_top_percent": {"Te 5p": 71, "Cu 3d": 19, "Y 4d": 7, "the rest": 2}, "shares_within_0.3_eV_of_the_conduction_band_bottom_percent": {"Y 4d": 68, "Te 5p": 12, "Cu 3d": 5, "Te 5s": 1, "the rest": 15}, "shares_of_the_highest_filled_state_percent": {"Te 5p": 75, "Cu 3d": 21, "Y 4d": 2, "the rest": 1}, "shares_of_the_lowest_empty_state_percent": {"Y 4d": 58, "Te 5p": 11, "Cu 3d": 8, "Te 5s": 3, "the rest": 21}}, "structure": {"cell": {"a": 14.896, "b": 4.314, "c": 6.944}, "sites": [["Y", "4c", 0.1241, 0.25, 0.0131], ["Cu", "4c", 0.4514, 0.25, 0.8434], ["Te", "4c", 0.2872, 0.25, 0.7387], ["Te", "4c", 0.453, 0.25, 0.2319]], "relaxed_in": "r²SCAN+rVV10", "starting_structure": "a guess, made by putting other elements into another crystal's structure, and relaxing or resizing it with learned potentials"}, "ground_state": {"method": "r²SCAN+rVV10", "program": "our DFT code", "energy_above_hull_meV_per_atom": 38, "magnetic_order": "none"}, "notes_on_the_results": {"notes": ["Part of Y 4d lies far down, among the s bands, which pull its lower mark down to −9.2 eV, and can pull its centre too, which comes out at −3.11 eV, so neither is given as a value.", "The remaining notes are on the crystal's structure and ground state.", "Another structure of this formula, one from the Materials Project in space group P2/m, lies 16 meV per atom below the crystal."]}, "run_times": {"this_property": ["Our DFT code, r²SCAN+rVV10 single point with density of states (16 atoms, 105 k-points, 416-point k-mesh for the density of states): 1.8 min on 16 vCPUs (Intel Xeon)."]}}